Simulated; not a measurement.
{"formula": "MnCr2IrO8", "space_group": "Cmmm", "property": "magnetic ground state among collinear orders", "method": {"name": "r²SCAN+U (U = 1.7 eV on Mn and 1 eV on Cr)", "program": "dft", "known_error": "On oxides and halides with a U in our tests, it told rightly whether a magnet has a net moment or is an antiferromagnet in 158 of 184, missed measured ordered moments by 0.3 μB on average, and gave an order to 10 of 11 that really have none. Its competing phases and elements may have used any of our builds. Put on one zero, their energies agreed within 0.13 meV per atom in nine of ten, but about one magnetic run in fifty ended in another state."}, "notes": ["The moments are spins alone, and a site's is that within a sphere whose radius is about 0.4 of its atom's shortest bond. That holds only a third to three quarters of a 4d or 5d ion's spin.", "A label such as O1 counts that element's sites, in the structure's order.", "The values with spin–orbit coupling rest on a further run, with no atom moved and the spins started along c. All the others leave it out.", "The polarisation is averaged over about 0.1 eV.", "Moments that are too large can reverse the polarisation's sign, as they do in iron.", "The magnetic orders were compared without spin–orbit coupling, which is strong on Ir, and can change which is lowest."], "caution": "Some of these results are doubtful; see the notes after them.", "structure": {"cell": {"a": 6.286, "b": 6.317, "c": 5.942}, "sites": [["Mn", "2a", 0, 0, 0], ["Cr", "4l", 0, 0.5, 0.2454], ["Ir", "2d", 0, 0, 0.5], ["O", "4g", 0.3035, 0, 0], ["O", "4h", 0.3072, 0, 0.5], ["O", "8n", 0, 0.1948, 0.2434]], "relaxed_in": "r²SCAN+U (U = 1.7 eV on Mn and 1 eV on Cr)", "starting_structure": "a calculated one from the Alexandria database"}, "values": {"magnetic_order": "ferrimagnetic", "kind_of_order_is_decided_in_this_method": false, "net_moment_μB_per_formula_unit": 6.01, "magnetisation_T": 0.59, "site_moments_μB": {"Mn": 2.72, "Cr": 2.05, "Ir": -0.65, "O1": -0.11, "O2": -0.16, "O3": -0.14}, "spin_polarisation_at_fermi_level_percent": 88, "with_spin_orbit": {"sizes_of_spin_moments_μB": {"Mn": 2.71, "Cr": 2.05, "Ir": 0.59, "O": 0.13}, "net_spin_moment_μB_per_formula_unit": 6.15}, "without_it_on_the_same_k_points": {"sizes_of_spin_moments_μB": {"Mn": 2.72, "Cr": 2.04, "Ir": 0.65, "O": 0.14}, "net_spin_moment_μB_per_formula_unit": 6.01}, "list_of_orders": [{"order": "parallel spins on Mn and Cr with Ir opposed", "energy_meV_per_magnetic_atom": 0}, {"order": "spins opposed in none of the Cr–Cr pairs at 2.92 Å, half of the Cr–Mn pairs at 3.47 Å and all of the Mn–Mn pairs at 4.46 Å (0.3 μB on Ir)", "energy_meV_per_magnetic_atom": 8.4}, {"order": "spins opposed in none of the Cr–Cr pairs at 2.92 Å, half of the Cr–Mn pairs at 3.47 Å and half of the Mn–Mn pairs at 4.46 Å (0.5 μB on Ir)", "energy_meV_per_magnetic_atom": 24}, {"order": "Cr opposed to Mn (spins opposed in none of the Cr–Cr pairs at 2.92 Å, all of the Cr–Mn pairs at 3.47 Å and none of the Mn–Mn pairs at 4.46 Å)", "energy_meV_per_magnetic_atom": 27}, {"order": "spins opposed in all of the Cr–Cr pairs at 2.92 Å, half of the Cr–Mn pairs at 3.47 Å and half of the Mn–Mn pairs at 4.46 Å (0.4 μB on Ir)", "energy_meV_per_magnetic_atom": 51}]}, "ground_state": {"method": "r²SCAN+U", "program": "dft", "energy_above_hull_meV_per_atom": 5}, "notes_on_the_results": {"notes": ["By their coarse meshes of k-points, the list's energies can be several meV off.", "The magnetic order is undecided, since the lowest states are too close to rank with confidence. One of them has opposed spins and no net moment, and the values are for another. Spins are parallel out to 2.92 Å, and opposed in all of the Ir–Mn pairs at 2.97 Å and in none of the Cr–Cr pairs at 3.03 Å.", "This is the lowest state found from 25 collinear starts. The list's distances and energies, per Mn or Cr or Ir atom, are from rougher runs with fewer k-points, on the structure relaxed from parallel spins. With the two compared states relaxed and with the full k-points, the best other state whose large spins aren't parallel lies 2.3 meV per Mn or Cr or Ir atom higher. The list leaves out further states, from +28 up.", "The electrons with a U may settle in several states, and this is the lowest that a search found in this cell.", "The minority spin has a gap of 1.89 eV, with the Fermi level within 0.05 eV of its lower edge.", "The crystal comes out as a metal with its U, which suits insulators: a U favours moments, and an order of charges or orbitals that would open a gap can be missed."]}}